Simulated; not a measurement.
{"formula": "Sr2Ni3PdGe4", "space_group": "P-4m2", "property": "orbital make-up of the electronic states", "method": {"name": "r²SCAN, with Löwdin's projections of the states", "program": "our DFT code", "known_error": "In our tests on 61 crystals, our DFT code and VASP agreed within 0.05 eV on a centre and 1 point on a share nine times in ten, but another choice of orbitals often changes a share by 10 to 60% of itself, and typically moves a centre by 0.1 eV, or by 0.3 for an early metal's d and 0.7 for a metal's p."}, "notes": ["Our DFT code projects the states on free atoms' orbitals, made orthogonal by Löwdin's method, and our own script averages over energy, so counts and shares are approximate.", "A shell's centre is the mean energy of the middle 80% of its filled states, over all its element's atoms, and its marks are the means around their 10% and 90% points. Its count includes its share of the bonds, so a formally empty shell has one too.", "Energies are from the Fermi level, and states are counted down to −12 eV, or −17 for Ge 4s and Ge 4p. A shell may have gaps between its marks, so its centre is a mean and needn't be a level. Weight in a distant band can pull a mark far out, and the centre too.", "Densities of states are of both spins, and are converged to about 5%, except beside narrow peaks and in dips. Those at the Fermi level are averaged over about 0.1 eV, so beside a steep edge they take in its tail.", "The rest of the states lies in shells that aren't named, such as most elements' outer s, or in no orbital, as between the atoms. Most metals' empty p shells aren't projected on, so their neighbours' counts and shares take in part of that weight.", "The empty d shell of Sr is projected on for the shares, and not for the counts.", "The d shell of Sr is wide enough to take in part of the neighbours' states, so its weight at the Fermi level can be too high."], "values": {"filled_shells": {"Ni 3d": {"electrons_per_atom": 8.9, "centre_eV": -1.86, "lower_mark_eV": -3.1, "upper_mark_eV": -0.8}, "Pd 4d": {"electrons_per_atom": 9.3, "centre_eV": -3.72, "lower_mark_eV": -5.0, "upper_mark_eV": -1.9}, "Ge 4s": {"electrons_per_atom": 1.6, "centre_eV": -8.72, "lower_mark_eV": -10.4, "upper_mark_eV": -3.7}, "Ge 4p": {"electrons_per_atom": 3.2, "centre_eV": -2.99, "lower_mark_eV": -5.6, "upper_mark_eV": -0.5}}, "states_at_the_fermi_level_per_eV_per_atom": 0.53, "mean_states_per_eV_per_atom_in_ranges_from_the_fermi_level": {"−1.5 to 0 eV": 0.75, "−0.3 to 0 eV": 0.61, "0 to 0.3 eV": 0.49, "0 to 1.5 eV": 0.41}, "shares_at_the_fermi_level_percent": {"Ge 4p": 35, "Ni 3d": 34, "Sr 4d": 16, "Pd 4d": 6, "Ge 4s": 3, "the rest": 6}, "states_at_the_fermi_level_per_eV_per_atom_of_its_element": {"Sr 4d": 0.42, "Ni 3d": 0.6, "Pd 4d": 0.33, "Ge 4s": 0.037, "Ge 4p": 0.46}}, "structure": {"cell": {"a": 4.236, "c": 9.935}, "sites": [["Sr", "2g", 0, 0.5, 0.2542], ["Ni", "1a", 0, 0, 0], ["Ni", "2g", 0, 0.5, 0.6198], ["Pd", "1b", 0.5, 0.5, 0], ["Ge", "1c", 0.5, 0.5, 0.5], ["Ge", "1d", 0, 0, 0.5], ["Ge", "2g", 0, 0.5, 0.8703]], "relaxed_in": "r²SCAN", "starting_structure": "a calculated one from the Alexandria database"}, "ground_state": {"method": "r²SCAN", "program": "our DFT code", "energy_above_hull_meV_per_atom": 45, "magnetic_order": "none"}, "notes_on_the_results": {"notes": ["Within 1.5 eV of the Fermi level the density of states, per eV and atom and averaged over about 0.1 eV, is highest (1.64) at the lower end of that range. Within 1.5 eV of the Fermi level it is lowest (0.27) at the upper end of that range."]}, "run_times": {"this_property": ["Our DFT code, r²SCAN single point with density of states, 2 runs (10 atoms, 324 k-points, 1,792-point k-mesh for the density of states): 34 to 43 s each on 16 vCPUs (AMD EPYC).", "Of these, the runs added for the analysis of the shells (methods run: r²SCAN) used 9.1 vCPU-minutes.", "Of these, the runs added for the analysis of the Fermi level (methods run: r²SCAN) used 11 vCPU-minutes.", "A calculation may also rest on runs that weren't added for it."]}}